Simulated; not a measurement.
{"formula": "Ir2Zn2B", "space_group": "Cmcm", "property": "relaxed structure and formation energy", "method": {"name": "r²SCAN", "program": "our DFT code", "known_error": "On alloys and other crystals with few anions or none in our tests, it missed measured formation enthalpies by 0.05 eV per atom and volumes by 1.5% on average. Its competing phases and elements may have used one too. Put on one zero, their energies agreed within 0.13 meV per atom in nine of ten, but about one magnetic run in fifty ended in another state."}, "notes": ["A learned potential took the relaxation's first steps, and DFT finished it. No distortion of lower symmetry was looked for, except any that an order of spins or orbitals brings, so the crystal may be unstable against one.", "The values with spin–orbit coupling rest on a further run, with no atom moved. All the others leave it out. In our tests on six compounds, our DFT code and VASP differed by 0.01 eV per atom on average in the coupling's effect on the formation energy.", "The hull is built from a list of measured and predicted phases of these elements, in the same method. Most of those were relaxed by a learned potential and then loosely by DFT, which in a few left the potential's cell as it was.", "In our tests the cohesive energies of 22 transition metals missed by 0.4 eV per atom on average, and a compound carries its elements' errors in proportion.", "The states at the Fermi level are averaged over about 0.1 eV.", "A label such as Ir1 counts that element's sites, in the structure's order.", "The formation energy is relative to fcc Ir, hcp Zn and α-rhombohedral B.", "Our list of phases has no other structure of this formula, so none was compared."], "values": {"formation_energy_eV_per_atom": -0.334, "energy_above_hull_meV_per_atom": 0, "cohesive_energy_eV_per_atom": 5.01, "band_gap_eV": 0.0, "states_at_fermi_level_per_eV_per_atom": 0.24, "unenhanced_sommerfeld_coefficient_mJ_per_K2_per_mol_of_atoms": 0.57, "density_g_per_cm3": 13.81, "volume_Å3_per_atom": 12.65, "magnetic_order": "none", "formation_energy_with_spin_orbit_eV_per_atom": -0.316, "band_gap_with_spin_orbit_eV": 0.0, "states_at_fermi_level_with_spin_orbit_per_eV_per_atom": 0.25, "dimensions_of_bonding": 3, "is_polar": false, "nearest_neighbours_Å": {"Ir–B": 2.13, "Ir–Zn": 2.57, "Zn–Zn": 2.64}, "neighbours": {"Ir1 and Ir4": "4 B at 2.20 to 2.22 Å, 4 Zn at 2.67 to 2.74 Å and 6 Ir at 2.82 to 2.94 Å", "Ir2": "2 B at 2.13 Å (83° apart), 8 Zn (4 at 2.66 and 4 at 2.95 Å) and 4 Ir (2 at 2.82 and 2 at 2.88 Å)", "Ir3": "2 B at 2.13 Å (83° apart), 7 Zn at 2.57 to 2.74 Å and 4 Ir (2 at 2.82 and 2 at 2.87 Å)", "Zn1": "4 Zn (2 at 2.64 and 2 at 2.82 Å), 8 Ir (4 at 2.67 and 4 at 2.95 Å) and 2 B at 2.76 Å", "Zn2": "4 Ir at 2.65 Å and 8 Zn (2 at 2.76, 2 at 2.82 and 4 at 2.93 Å)", "Zn3": "5 Zn at 2.64 to 2.82 Å, 1 B at 2.64 Å and 6 Ir (2 at 2.66, 2 at 2.70 and 2 at 2.74 Å)", "Zn4": "5 Ir (1 at 2.57, 2 at 2.68 and 2 at 2.74 Å), 1 B at 2.65 Å and 7 Zn at 2.72 to 2.93 Å", "B1 and B2": "6 Ir at 2.13 to 2.22 Å and 2 Zn at 2.64 to 2.76 Å"}, "lowest_mixture_of_other_formulas": [{"formula": "Ir7Zn5B3", "space_group": "Pmma", "share_of_atoms": 0.409, "formation_energy_eV_per_atom": -0.318, "structure_is_from": "the Materials Project"}, {"formula": "Ir4Zn9", "space_group": "I4/mmm", "share_of_atoms": 0.295, "formation_energy_eV_per_atom": -0.305, "structure_is_from": "our own calculations"}, {"formula": "Ir2ZnB2", "space_group": "I4/mmm", "share_of_atoms": 0.295, "formation_energy_eV_per_atom": -0.353, "structure_is_from": "the Materials Project"}], "energy_above_that_mixture_meV_per_atom": -10}, "measured": ["Measured at an unlisted temperature: a = 2.808 Å, b = 26.571 Å and c = 10.239 Å (Petry and Jung, Journal of Alloys and Compounds, 1992; COD 1511194). The relaxed volume is 0.6% smaller. In the measured cell, the relaxed fractional coordinates put every atom within 0.03 Å of its measured place.", "Measured: volume 12.73 Å³/atom (diffraction)."], "structure": {"cell": {"a": 2.818, "b": 26.475, "c": 10.176}, "sites": [["Ir", "4c", 0, 0.3283, 0.25], ["Ir", "4c", 0, 0.5197, 0.25], ["Ir", "8f", 0, 0.3312, 0.5315], ["Ir", "8f", 0, 0.4254, 0.1088], ["Zn", "4a", 0, 0, 0], ["Zn", "4c", 0, 0.18, 0.25], ["Zn", "8f", 0, 0.0887, 0.1193], ["Zn", "8f", 0, 0.239, 0.6105], ["B", "4c", 0, 0.9595, 0.25], ["B", "8f", 0, 0.1388, 0.6054]], "relaxed_in": "r²SCAN", "before_relaxation": {"source": "a measured one from the Crystallography Open Database", "space_group": "Cmcm", "cell": {"a": 2.808, "b": 26.571, "c": 10.239}, "sites": [["Ir", "4c", 0, 0.3287, 0.25], ["Ir", "4c", 0, 0.5192, 0.25], ["Ir", "8f", 0, 0.3312, 0.5309], ["Ir", "8f", 0, 0.4252, 0.1094], ["Zn", "4a", 0, 0, 0], ["Zn", "4c", 0, 0.1808, 0.25], ["Zn", "8f", 0, 0.0887, 0.1194], ["Zn", "8f", 0, 0.2391, 0.6107], ["B", "4c", 0, 0.959, 0.25], ["B", "8f", 0, 0.138, 0.605]]}}, "notes_on_the_results": {"notes": ["The relaxed crystal is itself among the listed phases, one from the Materials Project, and the Materials Project or the COD lists a sample in its space group.", "No lower state came from starting with parallel or opposed spins."]}, "run_times": {"relaxation_and_ground_state": ["The learned potential PET-MAD, first guess at the structure, which DFT may not use (30 atoms): 15 s on 4 vCPUs (Intel Xeon).", "Our DFT code, r²SCAN single point, 10 runs: from 19 s (30 atoms, 40 k-points, spin-polarised) to 2.2 min (60 atoms, 80 k-points, spin-polarised, light settings) on 16 vCPUs (AMD EPYC), summing to 9.4 min.", "Our DFT code, r²SCAN relaxation (30 atoms, 180 k-points, 5 steps): 38 s on 16 vCPUs (AMD EPYC).", "Our DFT code, r²SCAN single point with band energies (30 atoms, 180 k-points, bands at 190 k-points): 64 s on 16 vCPUs (AMD EPYC).", "Our DFT code, r²SCAN single point with density of states (30 atoms, 60 k-points, 480-point k-mesh for the density of states): 22 s on 16 vCPUs (AMD EPYC).", "Our DFT code, r²SCAN+SOC single point with density of states (30 atoms, 60 k-points, 480-point k-mesh for the density of states): 1.9 min on 16 vCPUs (AMD EPYC).", "Together these used 3.6 vCPU-hours."]}}